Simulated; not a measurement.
{"formula": "Hf3Cu2Zn7", "space_group": "R-3m", "property": "Bader charges", "method": {"name": "r²SCAN, with Bader's analysis of the density", "program": "our DFT code", "known_error": "In our tests on over 100 crystals, our DFT code's and VASP's mean charges of an element differed by 0.01 e in the median, and by about 0.3 e at most, in perchlorates, where our DFT code's match a calculation with all the electrons."}, "notes": ["Sites are numbered by element in the order of the structure's list, and are given only where an element's atoms differ by 0.05 e or more.", "A Bader charge is not an oxidation state: in a salt it's usually smaller, and in an alloy it also counts how the atoms share the space.", "Our own script averages the atoms' charges, and gives any maximum of the density on a bond between two like atoms of a non-metal or metalloid to those atoms.", "Electrons between the atoms, as in an electride, count as an atom's unless the density has a maximum there.", "The values leave out spin–orbit coupling.", "The remaining notes are on the crystal's structure and ground state.", "r²SCAN can give a metal moments that are too large, or that the real one lacks, and can choose the wrong order."], "structure": {"cell": {"a": 5.086, "c": 24.414}, "sites": [["Hf", "3a", 0, 0, 0], ["Hf", "6c", 0, 0, 0.1429], ["Cu", "6c", 0, 0, 0.3346], ["Zn", "3b", 0, 0, 0.5], ["Zn", "18h", 0.1639, 0.8361, 0.2513]], "relaxed_in": "r²SCAN", "starting_structure": "a calculated one from the Alexandria database"}, "values": {"mean_charges_e": {"Hf": 1.28, "Cu": -0.5, "Zn": -0.41}, "charges_of_unlike_sites_e": {"Hf1": 1.52, "Hf2": 1.17, "Zn1": -0.54, "Zn2": -0.39}, "mean_basin_volumes_Å3": {"Hf": 16.4, "Cu": 14.4, "Zn": 14.9}}, "ground_state": {"method": "r²SCAN", "program": "our DFT code", "energy_above_hull_meV_per_atom": 28, "magnetic_order": "ferromagnetic"}, "run_times": {"this_property": ["Our DFT code, r²SCAN single point with Bader charges (12 atoms, 784 k-points, spin-polarised): 50 s on 16 vCPUs (Intel Xeon)."]}}